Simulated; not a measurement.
{"formula": "La4Sn2Sb", "space_group": "I-42d", "property": "a calculation that gave no result", "of": {"calculation": "the spins' linear response", "settings": {"transition": "Curie", "functional": "r2SCAN"}}, "method": {"name": "the spins' linear response, for the crystal as relaxed in r²SCAN", "program": "dft"}, "caution": "The crystal's structure or ground state is in some doubt; see the notes after the results.", "structure": {"cell": {"a": 9.813, "c": 9.794}, "sites": [["La", "16e", 0.0708, 0.1807, 0.3061], ["Sn", "8d", 0.3741, 0.25, 0.125], ["Sb", "4a", 0, 0, 0]], "relaxed_in": "r²SCAN", "starting_structure": "a calculated one, made by putting other elements into a structure from the Materials Project or the Crystallography Open Database and relaxing it with the learned potential PET-OMat"}, "ground_state": {"method": "r²SCAN", "program": "dft", "energy_above_hull_meV_per_atom": 2, "magnetic_order": "ferromagnetic", "kind_of_order_is_decided_in_this_method": false}, "notes_on_the_results": {"notes": ["The calculation in r²SCAN gave no ordering temperature. In this calculation the moments die, so there is nothing to couple.", "The remaining notes are on the crystal's structure and ground state.", "The magnetic order is undecided, since the lowest states are too close to rank with confidence. DFT often gives a metal weak moments that the real one lacks, so this one's may not be real."]}, "run_times": {"this_calculation": ["r²SCAN single point (14 atoms, 32 k-points, spin-polarised, light settings): 31 s on 4 vCPUs (AMD EPYC)."]}}